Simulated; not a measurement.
{"formula": "MgCoGe2O6", "space_group": "P-1", "property": "relaxed structure and formation energy", "method": {"name": "r²SCAN+U (U = 2.3 eV on Co)", "program": "dft", "known_error": "On oxides and halides with a U in our tests, it missed measured formation enthalpies by 0.03 eV per atom and volumes by 1% on average. Its competing phases and elements may have used any of our builds. Put on one zero, their energies agreed within 0.13 meV per atom in nine of ten, but about one magnetic run in fifty ended in another state."}, "notes": ["A learned potential took the relaxation's first steps, and DFT finished it. No distortion of lower symmetry was looked for, except any that an order of spins or orbitals brings, so the crystal may be unstable against one.", "The hull is built from a list of measured and predicted phases of these elements, in the same method. Most of those were relaxed by a learned potential and then loosely by DFT, which in a few left the potential's cell as it was.", "The energies of the metals with a U, and of O₂, F₂ and Cl₂, each have a shift that is fitted to measured formation enthalpies.", "A label such as Ge1 counts that element's sites, in the structure's order.", "The formation energy is relative to hcp Mg, Co's fitted energy, diamond Ge and O₂'s fitted energy.", "Its gap is called direct or indirect in the zone of the magnetic cell, which is twice as large as the crystal's primitive cell and folds its bands.", "In our tests on oxides, the gap in r²SCAN with a U missed measured ones by 0.5 eV on average, and was about as often too wide as too narrow.", "r²SCAN+U can choose the wrong magnetic order, or give one to a crystal that really has none.", "With a U, an order of the d orbitals can distort a crystal far more than it really does."], "caution": "Some of these results are doubtful; see the notes after them.", "values": {"formation_energy_eV_per_atom": -2.055, "energy_above_hull_meV_per_atom": 8, "band_gap_eV": 2.49, "gap_is_direct": false, "least_direct_gap_eV": 2.57, "density_g_per_cm3": 4.91, "volume_Å3_per_atom": 10.98, "magnetic_order": "antiferromagnetic", "kind_of_order_is_decided_in_this_method": true, "net_moment_μB_per_formula_unit": 0.0, "dimensions_of_bonding": 3, "is_polar": false, "nearest_neighbours_Å": {"Ge–O": 1.71, "Mg–O": 2.02, "Co–O": 2.05}, "neighbours": {"Mg": "6 O at 2.02 to 2.21 Å [MgO₆ octahedron, angles 82 to 98°]", "Co": "6 O at 2.05 to 2.17 Å [CoO₆ octahedron, angles 80 to 97°]", "Ge1 and Ge2": "4 O at 1.71 to 1.81 Å [GeO₄ tetrahedron, angles 105 to 119°]", "O1 and O6": "2 Ge at 1.81 Å (117° apart) and 1 Mg at 2.20 to 2.21 Å", "O2 and O5": "1 Ge at 1.71 Å, 1 Mg at 2.02 Å and 1 Co at 2.05 to 2.07 Å", "O3 and O4": "1 Ge at 1.74 Å, 1 Mg at 2.09 to 2.10 Å and 2 Co at 2.10 to 2.17 Å"}, "shortest_distances_of_other_pairs_Å": {"Mg–Co": 3.02, "Co–Co": 3.06, "Ge–Ge": 3.09, "Mg–Ge": 3.32, "Co–Ge": 3.38}, "lowest_mixture_of_other_formulas": [{"formula": "MgGeO3", "space_group": "C2/c", "share_of_atoms": 0.5, "formation_energy_eV_per_atom": -2.44, "structure_is_from": "the Materials Project"}, {"formula": "Co2GeO4", "space_group": "Fd-3m", "share_of_atoms": 0.35, "formation_energy_eV_per_atom": -1.586, "structure_is_from": "the Materials Project"}, {"formula": "GeO2", "space_group": "P4_2/mnm", "share_of_atoms": 0.15, "formation_energy_eV_per_atom": -1.917, "structure_is_from": "the Materials Project"}], "energy_above_that_mixture_meV_per_atom": 8}, "structure": {"cell": {"a": 5.169, "b": 6.581, "c": 6.586, "alpha": 85.66, "beta": 82.48, "gamma": 82.18}, "sites": [["Mg", "2i", 0.2503, 0.2321, 0.2694], ["Co", "2i", 0.2491, 0.5905, 0.9065], ["Ge", "2i", 0.2097, 0.104, 0.7937], ["Ge", "2i", 0.2913, 0.7076, 0.3957], ["O", "2i", 0.099, 0.9316, 0.2907], ["O", "2i", 0.117, 0.6417, 0.625], ["O", "2i", 0.1346, 0.2903, 0.9747], ["O", "2i", 0.3652, 0.5251, 0.2115], ["O", "2i", 0.3852, 0.8744, 0.859], ["O", "2i", 0.3999, 0.2084, 0.5694]], "relaxed_in": "r²SCAN+U (U = 2.3 eV on Co)", "before_relaxation": {"source": "a calculated one from the Materials Project", "space_group": "C2/c", "cell": {"a": 9.742, "b": 9.054, "c": 5.244, "beta": 100.67}, "sites": [["Mg", "4e", 0, 0.2317, 0.25], ["Co", "4e", 0, 0.5942, 0.25], ["Ge", "8f", 0.1993, 0.0945, 0.7898], ["O", "8f", 0.1163, 0.2421, 0.6165], ["O", "8f", 0.1166, 0.408, 0.1349], ["O", "8f", 0.1392, 0.0702, 0.0983]]}}, "notes_on_the_results": {"notes": ["The crystal's structure is within 0.1 Å of space group C2/c.", "The crystal's relaxation began in space group C2/c with 20 atoms in the primitive cell, and didn't keep that symmetry.", "Through its 6 O, Mg shares edges with 3 Co, and corners with 8 Ge. Through its 6 O, Co shares edges with 3 Mg and 2 Co, and corners with 6 Ge. Through its 4 O, each Ge shares corners with 4 Mg, 3 Co and 2 Ge (Ge–O–Ge 117°).", "Another structure of this formula, one from the Materials Project in space group P2_1/c, lies 9 meV per atom above the crystal.", "Occupations of the d shells' natural orbitals, out of 1 for each spin, with U = 2.3 eV on Co: Co, majority 1.00 × 3, 0.99 × 2 and minority 0.99 × 2, 0.11 × 2, 0.04.", "The electrons with a U may settle in several states, and this is the lowest that a search found in this cell. The orbitals with a U have less symmetry than the starting structure, and the atoms were free to follow."]}, "run_times": {"relaxation_and_ground_state": ["The learned potential PET-OMat, first guess at the structure, which DFT may not use (20 atoms): 8 s on 4 vCPUs (AMD EPYC).", "r²SCAN+U single point, 24 runs: from 12 s (20 atoms, 36 k-points, light settings) to 55 s (40 atoms, 18 k-points, spin-polarised, light settings) on 4 vCPUs, summing to 12 min.", "r²SCAN+U single point, 5 runs (spin-polarised): from 10 s (40 atoms, 18 k-points, light settings) to 15 s (20 atoms, 45 k-points) on 16 vCPUs, summing to 60 s.", "r²SCAN+U single point (40 atoms, 18 k-points, spin-polarised, light settings): 3 s on one H100 GPU.", "r²SCAN+U search for the lowest filling of the orbitals, 3 runs (spin-polarised, light settings): from 50 s (40 atoms, 6 k-points) to 3.6 min (20 atoms, 12 k-points) on 4 vCPUs (Intel Xeon), summing to 6.7 min.", "r²SCAN+U relaxation (20 atoms, 48 k-points, spin-polarised, 5 steps): 37 s on 4 vCPUs (AMD EPYC 9R45).", "r²SCAN+U relaxation, 3 runs (spin-polarised): from 5 s (20 atoms, 45 k-points, 4 steps) to 6 s (40 atoms, 105 k-points, 2 steps) on one H100 GPU, summing to 15 s.", "r²SCAN+U relaxation, 2 runs (20 atoms, spin-polarised): 13 s (45 k-points, 4 steps) and 37 s (192 k-points, 2 steps) on 16 vCPUs (AMD EPYC).", "r²SCAN+U single point with band energies (40 atoms, 105 k-points, bands at 69 k-points, spin-polarised): 2.9 min on 16 vCPUs (Intel Xeon).", "r²SCAN+U single point with band energies (40 atoms, 105 k-points, bands at 14 k-points, spin-polarised): 5 s on one H100 GPU.", "Together these used 2.5 vCPU-hours and 23 s of an H100."]}}